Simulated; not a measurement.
{"material": "amorphous Hf₀.₆La₀.₄O₁.₅₄N₀.₁₇ on GaN", "family": "amorphous insulators on GaN and silicon carbide", "design": {"channel": "GaN", "host": "Hf", "guest": "La", "share": 0.4, "nitrogen": 0.1}, "what": "one periodic stack of amorphous Hf₀.₆La₀.₄O₁.₅₄N₀.₁₇ and GaN(0001), with two interfaces", "formula": "Ga120Hf22La15H18N127O65", "method": "Quenched from the melt with the learned potential PET-MAD, and partly relaxed in r²SCAN with the channel's inner planes held. The barriers use this stack's line-up, HSE06 edges for the channel, and dielectric-dependent PBE0 edges for the vibrating glass. The channel is two mirrored halves, whose backs are capped with hydrogen and face each other across a gap.", "check_against_measurements": {"summary": "Barriers for holes were compared with 18 photoemission values from three groups, mostly of simple oxides on GaN. A change of insulator within one group's values was 0.63 eV off, against 1.03 eV for predicting no change, but among the metal oxides alone it was hardly better than predicting no change. Barriers for electrons failed the same check (1.6 eV off, no better than no change), and oxynitrides, the interface's own dipole and the other properties are unchecked.", "properties": {"barrier for holes": {"bar": "missed, with an error in a change of 0.63 eV, where 0.5 was allowed and predicting no change gives 1.03", "least_change_taken_as_resolved": "0.65 eV"}}, "failed": {"barrier for electrons": "an error in a change of 1.63 eV, against a bar of 0.50 and 1.60 for predicting no change"}}, "known_limit": "Against 12 measured cases on GaN and SiC, ten of this method's conduction edges were within about 0.8 eV, as often high as low. MgO's was about 3 eV too low, and that of an oxide of Al and Ti 1.5 eV too high. So a change in the barrier for electrons between insulators was no better than predicting none.", "caveats": ["By our own rule, a cell is partly crystallised if its cations' strongest Bragg peak is over half a perfect crystal's. Glassy ones have 0.15 to 0.4 of it, and some lie between.", "The hybrid's gaps of these glasses can miss those of real films by about 2 eV either way. Silica's is 9.9 eV against a measured 8.9 (Afanas'ev and Stesmans, 2000), and MgO's barriers on GaN are 2.3 eV for holes and 0.1 for electrons, against a measured 1.2 and 2.8 (Supardan and colleagues, 2019)."], "against_photoemission": "This very pair wasn't compared. In the check's HfO₂ on GaN, the barrier for holes is 0.31 eV above the median of 2 series of measurements (whose values span 1.3 eV). Nitrogen moves the valence edge, and this design may miss by another amount.", "quench_ps": 13.8, "partly_crystallised": false, "strongest_bragg_peak_of_the_cations": 0.314, "barriers_ev": {"electrons": 1.769, "holes": -0.082}, "r2scan_gap_at_one_k_point_ev": 1.521, "largest_force_left_ev_angstrom": 0.484, "structure_from_learned_potential": {"lattice_angstrom": [[9.567, 5.524, 0.0], [-9.567, 5.524, 0.0], [0.0, 0.0, 45.907]], "sites_fractional": [["Ga", 0.9995, 0.4977, 0.613], ["Ga", 0.1542, 0.8225, 0.6101], ["Ga", 0.0012, 0.9986, 0.6128], ["Ga", 0.1668, 0.327, 0.6132], ["Ga", 0.3333, 0.6773, 0.611], ["Ga", 0.3292, 0.1495, 0.6118], ["Ga", 0.4925, 0.485, 0.6129], ["Ga", 0.6661, 0.8244, 0.6085], ["Ga", 0.5012, 0.9974, 0.6107], ["Ga", 0.662, 0.331, 0.6011], ["Ga", 0.8282, 0.663, 0.6113], ["Ga", 0.8355, 0.1594, 0.6117], ["N", 0.1597, 0.6602, 0.5961], ["N", 0.329, 0.9861, 0.5965], ["N", 0.1706, 0.1647, 0.5977], ["N", 0.3309, 0.5013, 0.5998], ["N", 0.5039, 0.8343, 0.5962], ["N", 0.4901, 0.3198, 0.5957], ["N", 0.6595, 0.6528, 0.5964], ["N", 0.8333, 0.9954, 0.5969], ["N", 0.6696, 0.1654, 0.5974], ["N", 0.8323, 0.4979, 0.5969], ["N", 0.9919, 0.8297, 0.597], ["N", 0.0001, 0.3296, 0.5985], ["Ga", 0.166, 0.6661, 0.5543], ["Ga", 0.3326, 0.9983, 0.5545], ["Ga", 0.1671, 0.1666, 0.5552], ["Ga", 0.3326, 0.5002, 0.556], ["Ga", 0.5001, 0.833, 0.5542], ["Ga", 0.4959, 0.332, 0.5533], ["Ga", 0.6657, 0.6643, 0.5544], ["Ga", 0.8342, 0.9996, 0.5546], ["Ga", 0.6673, 0.164, 0.5536], ["Ga", 0.8362, 0.5026, 0.5537], ["Ga", 0.9991, 0.8337, 0.5546], ["Ga", 0.0008, 0.3334, 0.5555], ["N", 0.0, 0.5, 0.5407], ["N", 0.1667, 0.8333, 0.5407], ["N", 0.0, 0.0, 0.5407], ["N", 0.1667, 0.3333, 0.5407], ["N", 0.3333, 0.6667, 0.5407], ["N", 0.3333, 0.1667, 0.5407], ["N", 0.5, 0.5, 0.5407], ["N", 0.6667, 0.8333, 0.5407], ["N", 0.5, 0.0, 0.5407], ["N", 0.6667, 0.3333, 0.5407], ["N", 0.8333, 0.6667, 0.5407], ["N", 0.8333, 0.1667, 0.5407], ["Ga", 0.0, 0.5, 0.498], ["Ga", 0.1667, 0.8333, 0.498], ["Ga", 0.0, 0.0, 0.498], ["Ga", 0.1667, 0.3333, 0.498], ["Ga", 0.3333, 0.6667, 0.498], ["Ga", 0.3333, 0.1667, 0.498], ["Ga", 0.5, 0.5, 0.498], ["Ga", 0.6667, 0.8333, 0.498], ["Ga", 0.5, 0.0, 0.498], ["Ga", 0.6667, 0.3333, 0.498], ["Ga", 0.8333, 0.6667, 0.498], ["Ga", 0.8333, 0.1667, 0.498], ["N", 0.1667, 0.6667, 0.4841], ["N", 0.3333, 1.0, 0.4841], ["N", 0.1667, 0.1667, 0.4841], ["N", 0.3333, 0.5, 0.4841], ["N", 0.5, 0.8333, 0.4841], ["N", 0.5, 0.3333, 0.4841], ["N", 0.6667, 0.6667, 0.4841], ["N", 0.8333, 1.0, 0.4841], ["N", 0.6667, 0.1667, 0.4841], ["N", 0.8333, 0.5, 0.4841], ["N", 0.0, 0.8333, 0.4841], ["N", 1.0, 0.3333, 0.4841], ["Ga", 0.1667, 0.6667, 0.4415], ["Ga", 0.3333, 1.0, 0.4415], ["Ga", 0.1667, 0.1667, 0.4415], ["Ga", 0.3333, 0.5, 0.4415], ["Ga", 0.5, 0.8333, 0.4415], ["Ga", 0.5, 0.3333, 0.4415], ["Ga", 0.6667, 0.6667, 0.4415], ["Ga", 0.8333, 1.0, 0.4415], ["Ga", 0.6667, 0.1667, 0.4415], ["Ga", 0.8333, 0.5, 0.4415], ["Ga", 0.0, 0.8333, 0.4415], ["Ga", 1.0, 0.3333, 0.4415], ["N", 0.0, 0.5, 0.4275], ["N", 0.1667, 0.8333, 0.4275], ["N", 0.0, 0.0, 0.4275], ["N", 0.1667, 0.3333, 0.4275], ["N", 0.3333, 0.6667, 0.4275], ["N", 0.3333, 0.1667, 0.4275], ["N", 0.5, 0.5, 0.4275], ["N", 0.6667, 0.8333, 0.4275], ["N", 0.5, 0.0, 0.4275], ["N", 0.6667, 0.3333, 0.4275], ["N", 0.8333, 0.6667, 0.4275], ["N", 0.8333, 0.1667, 0.4275], ["Ga", 0.0, 0.5, 0.3849], ["Ga", 0.1667, 0.8333, 0.3849], ["Ga", 0.0, 0.0, 0.3849], ["Ga", 0.1667, 0.3333, 0.3849], ["Ga", 0.3333, 0.6667, 0.3849], ["Ga", 0.3333, 0.1667, 0.3849], ["Ga", 0.5, 0.5, 0.3849], ["Ga", 0.6667, 0.8333, 0.3849], ["Ga", 0.5, 0.0, 0.3849], ["Ga", 0.6667, 0.3333, 0.3849], ["Ga", 0.8333, 0.6667, 0.3849], ["Ga", 0.8333, 0.1667, 0.3849], ["N", 0.1667, 0.6667, 0.3709], ["N", 0.3333, 1.0, 0.3709], ["N", 0.1667, 0.1667, 0.3709], ["N", 0.3333, 0.5, 0.3709], ["N", 0.5, 0.8333, 0.3709], ["N", 0.5, 0.3333, 0.3709], ["N", 0.6667, 0.6667, 0.3709], ["N", 0.8333, 1.0, 0.3709], ["N", 0.6667, 0.1667, 0.3709], ["N", 0.8333, 0.5, 0.3709], ["N", 0.0, 0.8333, 0.3709], ["N", 1.0, 0.3333, 0.3709], ["H", 0.3333, 1.0, 0.3487], ["H", 0.1667, 0.1667, 0.3487], ["H", 0.3333, 0.5, 0.3487], ["H", 0.5, 0.8333, 0.3487], ["H", 0.6667, 0.6667, 0.3487], ["H", 0.6667, 0.1667, 0.3487], ["H", 0.8333, 0.5, 0.3487], ["H", 0.0, 0.8333, 0.3487], ["H", 1.0, 0.3333, 0.3487], ["Ga", 0.9985, 0.4939, 0.9989], ["Ga", 0.1762, 0.835, 0.999], ["Ga", 0.9999, 0.9981, 0.0073], ["Ga", 0.1651, 0.3306, 0.9997], ["Ga", 0.3318, 0.6656, 0.9986], ["Ga", 0.3377, 0.1653, 0.0006], ["Ga", 0.5054, 0.4981, 0.9966], ["Ga", 0.6655, 0.8329, 0.9953], ["Ga", 0.5032, 0.0023, 0.0096], ["Ga", 0.6697, 0.3373, 0.0026], ["Ga", 0.8411, 0.6665, 0.0001], ["Ga", 0.8312, 0.1646, 0.0009], ["N", 0.1649, 0.6625, 0.0131], ["N", 0.3343, 0.9996, 0.0159], ["N", 0.1694, 0.1653, 0.0137], ["N", 0.3372, 0.5003, 0.0125], ["N", 0.4998, 0.8317, 0.0135], ["N", 0.5003, 0.3341, 0.0146], ["N", 0.6704, 0.6677, 0.0119], ["N", 0.8315, 0.9961, 0.0143], ["N", 0.6674, 0.17, 0.0166], ["N", 0.8384, 0.5012, 0.015], ["N", 0.0086, 0.8351, 0.0141], ["N", 0.0001, 0.3302, 0.0143], ["Ga", 0.1662, 0.6653, 0.0559], ["Ga", 0.3313, 0.9997, 0.0581], ["Ga", 0.1684, 0.1684, 0.0572], ["Ga", 0.3348, 0.5003, 0.0555], ["Ga", 0.4999, 0.8302, 0.057], ["Ga", 0.5002, 0.3345, 0.0567], ["Ga", 0.6666, 0.6664, 0.0551], ["Ga", 0.8309, 0.9989, 0.0571], ["Ga", 0.6685, 0.1691, 0.0586], ["Ga", 0.8349, 0.5007, 0.057], ["Ga", 0.0009, 0.8317, 0.0572], ["Ga", 0.0005, 0.3339, 0.0565], ["N", 0.0, 0.5, 0.0705], ["N", 0.1667, 0.8333, 0.0705], ["N", 0.0, 0.0, 0.0705], ["N", 0.1667, 0.3333, 0.0705], ["N", 0.3333, 0.6667, 0.0705], ["N", 0.3333, 0.1667, 0.0705], ["N", 0.5, 0.5, 0.0705], ["N", 0.6667, 0.8333, 0.0705], ["N", 0.5, 0.0, 0.0705], ["N", 0.6667, 0.3333, 0.0705], ["N", 0.8333, 0.6667, 0.0705], ["N", 0.8333, 0.1667, 0.0705], ["Ga", 0.0, 0.5, 0.1131], ["Ga", 0.1667, 0.8333, 0.1131], ["Ga", 0.0, 0.0, 0.1131], ["Ga", 0.1667, 0.3333, 0.1131], ["Ga", 0.3333, 0.6667, 0.1131], ["Ga", 0.3333, 0.1667, 0.1131], ["Ga", 0.5, 0.5, 0.1131], ["Ga", 0.6667, 0.8333, 0.1131], ["Ga", 0.5, 0.0, 0.1131], ["Ga", 0.6667, 0.3333, 0.1131], ["Ga", 0.8333, 0.6667, 0.1131], ["Ga", 0.8333, 0.1667, 0.1131], ["N", 0.1667, 0.6667, 0.1271], ["N", 0.3333, 1.0, 0.1271], ["N", 0.1667, 0.1667, 0.1271], ["N", 0.3333, 0.5, 0.1271], ["N", 0.5, 0.8333, 0.1271], ["N", 0.5, 0.3333, 0.1271], ["N", 0.6667, 0.6667, 0.1271], ["N", 0.8333, 1.0, 0.1271], ["N", 0.6667, 0.1667, 0.1271], ["N", 0.8333, 0.5, 0.1271], ["N", 0.0, 0.8333, 0.1271], ["N", 1.0, 0.3333, 0.1271], ["Ga", 0.1667, 0.6667, 0.1697], ["Ga", 0.3333, 1.0, 0.1697], ["Ga", 0.1667, 0.1667, 0.1697], ["Ga", 0.3333, 0.5, 0.1697], ["Ga", 0.5, 0.8333, 0.1697], ["Ga", 0.5, 0.3333, 0.1697], ["Ga", 0.6667, 0.6667, 0.1697], ["Ga", 0.8333, 1.0, 0.1697], ["Ga", 0.6667, 0.1667, 0.1697], ["Ga", 0.8333, 0.5, 0.1697], ["Ga", 0.0, 0.8333, 0.1697], ["Ga", 1.0, 0.3333, 0.1697], ["N", 0.0, 0.5, 0.1837], ["N", 0.1667, 0.8333, 0.1837], ["N", 0.0, 0.0, 0.1837], ["N", 0.1667, 0.3333, 0.1837], ["N", 0.3333, 0.6667, 0.1837], ["N", 0.3333, 0.1667, 0.1837], ["N", 0.5, 0.5, 0.1837], ["N", 0.6667, 0.8333, 0.1837], ["N", 0.5, 0.0, 0.1837], ["N", 0.6667, 0.3333, 0.1837], ["N", 0.8333, 0.6667, 0.1837], ["N", 0.8333, 0.1667, 0.1837], ["Ga", 0.0, 0.5, 0.2263], ["Ga", 0.1667, 0.8333, 0.2263], ["Ga", 0.0, 0.0, 0.2263], ["Ga", 0.1667, 0.3333, 0.2263], ["Ga", 0.3333, 0.6667, 0.2263], ["Ga", 0.3333, 0.1667, 0.2263], ["Ga", 0.5, 0.5, 0.2263], ["Ga", 0.6667, 0.8333, 0.2263], ["Ga", 0.5, 0.0, 0.2263], ["Ga", 0.6667, 0.3333, 0.2263], ["Ga", 0.8333, 0.6667, 0.2263], ["Ga", 0.8333, 0.1667, 0.2263], ["N", 0.1667, 0.6667, 0.2402], ["N", 0.3333, 1.0, 0.2402], ["N", 0.1667, 0.1667, 0.2402], ["N", 0.3333, 0.5, 0.2402], ["N", 0.5, 0.8333, 0.2402], ["N", 0.5, 0.3333, 0.2402], ["N", 0.6667, 0.6667, 0.2402], ["N", 0.8333, 1.0, 0.2402], ["N", 0.6667, 0.1667, 0.2402], ["N", 0.8333, 0.5, 0.2402], ["N", 0.0, 0.8333, 0.2402], ["N", 1.0, 0.3333, 0.2402], ["H", 0.3333, 1.0, 0.2625], ["H", 0.1667, 0.1667, 0.2625], ["H", 0.3333, 0.5, 0.2625], ["H", 0.5, 0.8333, 0.2625], ["H", 0.6667, 0.6667, 0.2625], ["H", 0.6667, 0.1667, 0.2625], ["H", 0.8333, 0.5, 0.2625], ["H", 0.0, 0.8333, 0.2625], ["H", 1.0, 0.3333, 0.2625], ["La", 0.6292, 0.9292, 0.6827], ["Hf", 0.2959, 0.1747, 0.8273], ["O", 0.6107, 0.1918, 0.7666], ["O", 0.1167, 0.7108, 0.7712], ["O", 0.9838, 0.7523, 0.8412], ["O", 0.2953, 0.0119, 0.7102], ["Hf", 0.4963, 0.0875, 0.7304], ["O", 0.0237, 0.8005, 0.7185], ["O", 0.3836, 0.9348, 0.7633], ["N", 0.7892, 0.1562, 0.9625], ["Hf", 0.2832, 0.6877, 0.7874], ["O", 0.1218, 0.82, 0.6503], ["N", 0.497, 0.4409, 0.6524], ["Hf", 0.5796, 0.4525, 0.741], ["O", 0.4208, 0.2858, 0.8997], ["O", 0.1715, 0.3291, 0.9601], ["O", 0.6168, 0.8433, 0.735], ["O", 0.6663, 0.7969, 0.6477], ["O", 0.6815, 0.1494, 0.7107], ["Hf", 0.9721, 0.6571, 0.6786], ["La", 0.7675, 0.3143, 0.6715], ["O", 0.237, 0.2776, 0.856], ["La", 0.1655, 0.478, 0.8582], ["La", 0.8558, 0.3339, 0.7434], ["Hf", 0.2172, 0.8125, 0.7331], ["N", 0.9855, 0.508, 0.6536], ["O", 0.5655, 0.98, 0.8419], ["Hf", 0.4597, 0.6521, 0.7281], ["O", 0.8472, 0.9659, 0.6985], ["O", 0.9244, 0.9688, 0.9246], ["O", 0.9799, 0.3212, 0.7003], ["O", 0.5872, 0.1678, 0.9207], ["O", 0.0211, 0.0381, 0.6511], ["La", 0.0345, 0.0127, 0.882], ["N", 0.1108, 0.1442, 0.716], ["O", 0.4282, 0.5817, 0.8457], ["O", 0.5223, 0.2794, 0.7172], ["O", 0.9351, 0.7563, 0.8977], ["Hf", 0.8417, 0.5837, 0.8703], ["O", 0.3631, 0.1468, 0.9619], ["O", 0.1548, 0.1507, 0.7987], ["O", 0.7299, 0.0252, 0.7866], ["O", 0.7943, 0.4338, 0.9005], ["Hf", 0.173, 0.7987, 0.8582], ["Hf", 0.3165, 0.9107, 0.6688], ["O", 0.8886, 0.8907, 0.7659], ["Hf", 0.8126, 0.3161, 0.9374], ["O", 0.8473, 0.4896, 0.7052], ["Hf", 0.5049, 0.287, 0.9377], ["La", 0.8941, 0.6936, 0.7958], ["O", 0.6501, 0.5859, 0.8814], ["O", 0.552, 0.615, 0.7633], ["O", 0.7156, 0.2239, 0.8171], ["La", 0.9361, 0.1557, 0.8131], ["La", 0.7303, 0.6991, 0.9319], ["O", 0.6831, 0.3614, 0.9627], ["Hf", 0.9705, 0.9453, 0.7255], ["Hf", 0.7841, 0.0238, 0.9314], ["N", 0.5007, 0.4781, 0.9544], ["La", 0.3305, 0.2459, 0.6844], ["O", 0.2137, 0.0026, 0.8521], ["Hf", 0.6852, 0.8327, 0.7755], ["Hf", 0.6257, 0.3329, 0.8038], ["O", 0.8275, 0.1488, 0.6526], ["Hf", 0.328, 0.4884, 0.9424], ["La", 0.2013, 0.3004, 0.7579], ["O", 0.3227, 0.739, 0.6482], ["O", 0.9818, 0.4751, 0.9581], ["O", 0.3313, 0.6589, 0.9577], ["O", 0.8853, 0.6861, 0.9613], ["O", 0.8659, 0.9885, 0.8527], ["O", 0.3839, 0.4339, 0.7248], ["O", 0.1631, 0.32, 0.6547], ["O", 0.2372, 0.709, 0.8295], ["N", 0.6543, 0.8421, 0.9552], ["Hf", 0.4878, 0.5396, 0.8064], ["O", 0.6622, 0.6116, 0.7125], ["O", 0.4475, 0.135, 0.8133], ["La", 0.4417, 0.9163, 0.9319], ["O", 0.4879, 0.8041, 0.7945], ["O", 0.465, 0.6584, 0.6859], ["O", 0.3234, 0.4949, 0.8993], ["O", 0.0477, 0.6024, 0.8759], ["La", 0.0604, 0.6855, 0.9304], ["La", 0.1938, 0.5266, 0.6773], ["N", 0.6843, 0.713, 0.8114], ["O", 0.7383, 0.4744, 0.7693], ["O", 0.461, 0.363, 0.7795], ["O", 0.0032, 0.3022, 0.7714], ["O", 0.2708, 0.8353, 0.8973], ["O", 0.2895, 0.5117, 0.7943], ["O", 0.425, 0.8951, 0.7064], ["O", 0.5161, 0.0177, 0.651], ["O", 0.286, 0.6511, 0.7418], ["O", 0.7726, 0.4891, 0.8303], ["Hf", 0.6266, 0.6226, 0.6701], ["O", 0.8161, 0.651, 0.6527], ["La", 0.6258, 0.8168, 0.8547], ["La", 0.7154, 0.1881, 0.8702], ["Hf", 0.5521, 0.0271, 0.8], ["O", 0.8659, 0.2146, 0.9068], ["O", 0.1686, 0.71, 0.6953], ["O", 0.6322, 0.9441, 0.8999], ["O", 0.2266, 0.8456, 0.9607], ["Hf", 0.991, 0.1564, 0.6791], ["Hf", 0.4429, 0.4364, 0.8741], ["O", 0.3306, 0.098, 0.6505], ["O", 0.9611, 0.3041, 0.8484], ["O", 0.4901, 0.3789, 0.8331]]}, "structure_after_r2scan": {"lattice_angstrom": [[9.567, 5.524, 0.0], [-9.567, 5.524, 0.0], [0.0, 0.0, 45.907]], "sites_fractional": [["Ga", 0.0005, 0.5036, 0.6127], ["Ga", 0.1551, 0.8271, 0.6099], ["Ga", 0.0017, 0.0032, 0.6133], ["Ga", 0.167, 0.3319, 0.6133], ["Ga", 0.3335, 0.682, 0.6111], ["Ga", 0.3294, 0.1546, 0.612], ["Ga", 0.4932, 0.4911, 0.6136], ["Ga", 0.6669, 0.8296, 0.6089], ["Ga", 0.5007, 0.0006, 0.6104], ["Ga", 0.6614, 0.3341, 0.6011], ["Ga", 0.8276, 0.6678, 0.6115], ["Ga", 0.8353, 0.163, 0.6114], ["N", 0.1608, 0.6653, 0.5957], ["N", 0.3294, 0.9912, 0.5965], ["N", 0.1709, 0.1691, 0.5977], ["N", 0.3311, 0.5056, 0.5996], ["N", 0.5043, 0.838, 0.5961], ["N", 0.4904, 0.325, 0.5961], ["N", 0.6597, 0.6579, 0.5965], ["N", 0.8341, 0.9994, 0.5968], ["N", 0.6694, 0.1686, 0.597], ["N", 0.8311, 0.5018, 0.597], ["N", 0.9921, 0.8337, 0.597], ["N", 0.0, 0.3335, 0.5984], ["Ga", 0.1662, 0.6667, 0.5543], ["Ga", 0.3325, 0.9987, 0.5546], ["Ga", 0.167, 0.1672, 0.5554], ["Ga", 0.3326, 0.5009, 0.5562], ["Ga", 0.5002, 0.8333, 0.5542], ["Ga", 0.4956, 0.3325, 0.5536], ["Ga", 0.6657, 0.6649, 0.5547], ["Ga", 0.8343, 0.9999, 0.5548], ["Ga", 0.6674, 0.1644, 0.5537], ["Ga", 0.8363, 0.5033, 0.5539], ["Ga", 0.9988, 0.8342, 0.5549], ["Ga", 0.0009, 0.3338, 0.5557], ["N", 0.0, 0.5, 0.5407], ["N", 0.1667, 0.8333, 0.5407], ["N", 0.0, 0.0, 0.5407], ["N", 0.1667, 0.3333, 0.5407], ["N", 0.3333, 0.6667, 0.5407], ["N", 0.3333, 0.1667, 0.5407], ["N", 0.5, 0.5, 0.5407], ["N", 0.6667, 0.8333, 0.5407], ["N", 0.5, 0.0, 0.5407], ["N", 0.6667, 0.3333, 0.5407], ["N", 0.8333, 0.6667, 0.5407], ["N", 0.8333, 0.1667, 0.5407], ["Ga", 0.0, 0.5, 0.498], ["Ga", 0.1667, 0.8333, 0.498], ["Ga", 0.0, 0.0, 0.498], ["Ga", 0.1667, 0.3333, 0.498], ["Ga", 0.3333, 0.6667, 0.498], ["Ga", 0.3333, 0.1667, 0.498], ["Ga", 0.5, 0.5, 0.498], ["Ga", 0.6667, 0.8333, 0.498], ["Ga", 0.5, 0.0, 0.498], ["Ga", 0.6667, 0.3333, 0.498], ["Ga", 0.8333, 0.6667, 0.498], ["Ga", 0.8333, 0.1667, 0.498], ["N", 0.1667, 0.6667, 0.4841], ["N", 0.3333, 1.0, 0.4841], ["N", 0.1667, 0.1667, 0.4841], ["N", 0.3333, 0.5, 0.4841], ["N", 0.5, 0.8333, 0.4841], ["N", 0.5, 0.3333, 0.4841], ["N", 0.6667, 0.6667, 0.4841], ["N", 0.8333, 1.0, 0.4841], ["N", 0.6667, 0.1667, 0.4841], ["N", 0.8333, 0.5, 0.4841], ["N", 0.0, 0.8333, 0.4841], ["N", 1.0, 0.3333, 0.4841], ["Ga", 0.1667, 0.6667, 0.4415], ["Ga", 0.3333, 1.0, 0.4415], ["Ga", 0.1667, 0.1667, 0.4415], ["Ga", 0.3333, 0.5, 0.4415], ["Ga", 0.5, 0.8333, 0.4415], ["Ga", 0.5, 0.3333, 0.4415], ["Ga", 0.6667, 0.6667, 0.4415], ["Ga", 0.8333, 1.0, 0.4415], ["Ga", 0.6667, 0.1667, 0.4415], ["Ga", 0.8333, 0.5, 0.4415], ["Ga", 0.0, 0.8333, 0.4415], ["Ga", 1.0, 0.3333, 0.4415], ["N", 0.0, 0.5, 0.4275], ["N", 0.1667, 0.8333, 0.4275], ["N", 0.0, 0.0, 0.4275], ["N", 0.1667, 0.3333, 0.4275], ["N", 0.3333, 0.6667, 0.4275], ["N", 0.3333, 0.1667, 0.4275], ["N", 0.5, 0.5, 0.4275], ["N", 0.6667, 0.8333, 0.4275], ["N", 0.5, 0.0, 0.4275], ["N", 0.6667, 0.3333, 0.4275], ["N", 0.8333, 0.6667, 0.4275], ["N", 0.8333, 0.1667, 0.4275], ["Ga", 0.0, 0.5, 0.3849], ["Ga", 0.1667, 0.8333, 0.3849], ["Ga", 0.0, 0.0, 0.3849], ["Ga", 0.1667, 0.3333, 0.3849], ["Ga", 0.3333, 0.6667, 0.3849], ["Ga", 0.3333, 0.1667, 0.3849], ["Ga", 0.5, 0.5, 0.3849], ["Ga", 0.6667, 0.8333, 0.3849], ["Ga", 0.5, 0.0, 0.3849], ["Ga", 0.6667, 0.3333, 0.3849], ["Ga", 0.8333, 0.6667, 0.3849], ["Ga", 0.8333, 0.1667, 0.3849], ["N", 0.1667, 0.6667, 0.3709], ["N", 0.3333, 1.0, 0.3709], ["N", 0.1667, 0.1667, 0.3709], ["N", 0.3333, 0.5, 0.3709], ["N", 0.5, 0.8333, 0.3709], ["N", 0.5, 0.3333, 0.3709], ["N", 0.6667, 0.6667, 0.3709], ["N", 0.8333, 1.0, 0.3709], ["N", 0.6667, 0.1667, 0.3709], ["N", 0.8333, 0.5, 0.3709], ["N", 0.0, 0.8333, 0.3709], ["N", 1.0, 0.3333, 0.3709], ["H", 0.3333, 1.0, 0.3487], ["H", 0.1667, 0.1667, 0.3487], ["H", 0.3333, 0.5, 0.3487], ["H", 0.5, 0.8333, 0.3487], ["H", 0.6667, 0.6667, 0.3487], ["H", 0.6667, 0.1667, 0.3487], ["H", 0.8333, 0.5, 0.3487], ["H", 0.0, 0.8333, 0.3487], ["H", 1.0, 0.3333, 0.3487], ["Ga", 0.9993, 0.4954, 0.9988], ["Ga", 0.1742, 0.8353, 0.9988], ["Ga", 0.9999, 0.9999, 0.0066], ["Ga", 0.1662, 0.3326, 0.9987], ["Ga", 0.3324, 0.6683, 0.9986], ["Ga", 0.3399, 0.1655, 0.9999], ["Ga", 0.5057, 0.5022, 0.9968], ["Ga", 0.668, 0.8318, 0.9971], ["Ga", 0.5073, 0.0047, 0.008], ["Ga", 0.6698, 0.3396, 0.0021], ["Ga", 0.8423, 0.667, 1.0], ["Ga", 0.8274, 0.1667, 0.9997], ["N", 0.1651, 0.6642, 0.0133], ["N", 0.3364, 0.0002, 0.0153], ["N", 0.1712, 0.1668, 0.0128], ["N", 0.3363, 0.5017, 0.0127], ["N", 0.5012, 0.833, 0.0138], ["N", 0.4999, 0.3355, 0.0143], ["N", 0.6725, 0.6669, 0.013], ["N", 0.8336, 0.0013, 0.0142], ["N", 0.6673, 0.1737, 0.0171], ["N", 0.8394, 0.5017, 0.0151], ["N", 0.0084, 0.8374, 0.0143], ["N", 1.0, 0.3301, 0.0136], ["Ga", 0.1661, 0.6655, 0.0557], ["Ga", 0.3321, 0.9999, 0.0575], ["Ga", 0.1688, 0.1688, 0.0566], ["Ga", 0.3346, 0.5004, 0.0553], ["Ga", 0.4998, 0.8308, 0.0568], ["Ga", 0.5003, 0.3347, 0.0563], ["Ga", 0.6669, 0.6659, 0.0554], ["Ga", 0.8315, 1.0, 0.0568], ["Ga", 0.6681, 0.1693, 0.0585], ["Ga", 0.8349, 0.5006, 0.0568], ["Ga", 0.0008, 0.832, 0.057], ["Ga", 0.0003, 0.3336, 0.0559], ["N", 0.0, 0.5, 0.0705], ["N", 0.1667, 0.8333, 0.0705], ["N", 0.0, 0.0, 0.0705], ["N", 0.1667, 0.3333, 0.0705], ["N", 0.3333, 0.6667, 0.0705], ["N", 0.3333, 0.1667, 0.0705], ["N", 0.5, 0.5, 0.0705], ["N", 0.6667, 0.8333, 0.0705], ["N", 0.5, 0.0, 0.0705], ["N", 0.6667, 0.3333, 0.0705], ["N", 0.8333, 0.6667, 0.0705], ["N", 0.8333, 0.1667, 0.0705], ["Ga", 0.0, 0.5, 0.1131], ["Ga", 0.1667, 0.8333, 0.1131], ["Ga", 0.0, 0.0, 0.1131], ["Ga", 0.1667, 0.3333, 0.1131], ["Ga", 0.3333, 0.6667, 0.1131], ["Ga", 0.3333, 0.1667, 0.1131], ["Ga", 0.5, 0.5, 0.1131], ["Ga", 0.6667, 0.8333, 0.1131], ["Ga", 0.5, 0.0, 0.1131], ["Ga", 0.6667, 0.3333, 0.1131], ["Ga", 0.8333, 0.6667, 0.1131], ["Ga", 0.8333, 0.1667, 0.1131], ["N", 0.1667, 0.6667, 0.1271], ["N", 0.3333, 1.0, 0.1271], ["N", 0.1667, 0.1667, 0.1271], ["N", 0.3333, 0.5, 0.1271], ["N", 0.5, 0.8333, 0.1271], ["N", 0.5, 0.3333, 0.1271], ["N", 0.6667, 0.6667, 0.1271], ["N", 0.8333, 1.0, 0.1271], ["N", 0.6667, 0.1667, 0.1271], ["N", 0.8333, 0.5, 0.1271], ["N", 0.0, 0.8333, 0.1271], ["N", 1.0, 0.3333, 0.1271], ["Ga", 0.1667, 0.6667, 0.1697], ["Ga", 0.3333, 1.0, 0.1697], ["Ga", 0.1667, 0.1667, 0.1697], ["Ga", 0.3333, 0.5, 0.1697], ["Ga", 0.5, 0.8333, 0.1697], ["Ga", 0.5, 0.3333, 0.1697], ["Ga", 0.6667, 0.6667, 0.1697], ["Ga", 0.8333, 1.0, 0.1697], ["Ga", 0.6667, 0.1667, 0.1697], ["Ga", 0.8333, 0.5, 0.1697], ["Ga", 0.0, 0.8333, 0.1697], ["Ga", 1.0, 0.3333, 0.1697], ["N", 0.0, 0.5, 0.1837], ["N", 0.1667, 0.8333, 0.1837], ["N", 0.0, 0.0, 0.1837], ["N", 0.1667, 0.3333, 0.1837], ["N", 0.3333, 0.6667, 0.1837], ["N", 0.3333, 0.1667, 0.1837], ["N", 0.5, 0.5, 0.1837], ["N", 0.6667, 0.8333, 0.1837], ["N", 0.5, 0.0, 0.1837], ["N", 0.6667, 0.3333, 0.1837], ["N", 0.8333, 0.6667, 0.1837], ["N", 0.8333, 0.1667, 0.1837], ["Ga", 0.0, 0.5, 0.2263], ["Ga", 0.1667, 0.8333, 0.2263], ["Ga", 0.0, 0.0, 0.2263], ["Ga", 0.1667, 0.3333, 0.2263], ["Ga", 0.3333, 0.6667, 0.2263], ["Ga", 0.3333, 0.1667, 0.2263], ["Ga", 0.5, 0.5, 0.2263], ["Ga", 0.6667, 0.8333, 0.2263], ["Ga", 0.5, 0.0, 0.2263], ["Ga", 0.6667, 0.3333, 0.2263], ["Ga", 0.8333, 0.6667, 0.2263], ["Ga", 0.8333, 0.1667, 0.2263], ["N", 0.1667, 0.6667, 0.2402], ["N", 0.3333, 1.0, 0.2402], ["N", 0.1667, 0.1667, 0.2402], ["N", 0.3333, 0.5, 0.2402], ["N", 0.5, 0.8333, 0.2402], ["N", 0.5, 0.3333, 0.2402], ["N", 0.6667, 0.6667, 0.2402], ["N", 0.8333, 1.0, 0.2402], ["N", 0.6667, 0.1667, 0.2402], ["N", 0.8333, 0.5, 0.2402], ["N", 0.0, 0.8333, 0.2402], ["N", 1.0, 0.3333, 0.2402], ["H", 0.3333, 1.0, 0.2625], ["H", 0.1667, 0.1667, 0.2625], ["H", 0.3333, 0.5, 0.2625], ["H", 0.5, 0.8333, 0.2625], ["H", 0.6667, 0.6667, 0.2625], ["H", 0.6667, 0.1667, 0.2625], ["H", 0.8333, 0.5, 0.2625], ["H", 0.0, 0.8333, 0.2625], ["H", 1.0, 0.3333, 0.2625], ["La", 0.6306, 0.9464, 0.683], ["Hf", 0.2879, 0.1996, 0.8261], ["O", 0.6033, 0.2032, 0.7675], ["O", 0.1021, 0.7291, 0.77], ["O", 0.9609, 0.7658, 0.8415], ["O", 0.2933, 0.0246, 0.7092], ["Hf", 0.4904, 0.1015, 0.7313], ["O", 0.0201, 0.8167, 0.7162], ["O", 0.37, 0.9457, 0.7638], ["N", 0.7584, 0.1509, 0.9627], ["Hf", 0.2766, 0.723, 0.7879], ["O", 0.1242, 0.834, 0.6495], ["N", 0.4982, 0.4556, 0.6533], ["Hf", 0.5637, 0.4709, 0.7423], ["O", 0.3959, 0.3093, 0.9031], ["O", 0.1723, 0.3317, 0.9589], ["O", 0.6177, 0.8662, 0.7349], ["O", 0.6681, 0.8106, 0.648], ["O", 0.6731, 0.1682, 0.7105], ["Hf", 0.9728, 0.6737, 0.678], ["La", 0.7755, 0.3295, 0.6704], ["O", 0.2418, 0.3192, 0.8531], ["La", 0.1853, 0.5331, 0.8537], ["La", 0.8428, 0.3555, 0.7432], ["Hf", 0.2089, 0.8258, 0.7325], ["N", 0.9889, 0.5226, 0.6529], ["O", 0.5626, 0.9953, 0.8431], ["Hf", 0.4533, 0.6804, 0.7284], ["O", 0.8477, 0.9806, 0.6983], ["O", 0.9031, 0.9769, 0.9169], ["O", 0.9755, 0.3331, 0.6992], ["O", 0.5896, 0.2017, 0.9167], ["O", 0.0211, 0.0492, 0.6511], ["La", 0.0413, 0.1597, 0.8852], ["N", 0.1088, 0.1605, 0.7163], ["O", 0.4393, 0.6147, 0.8481], ["O", 0.508, 0.2929, 0.7206], ["O", 0.9375, 0.7516, 0.8994], ["Hf", 0.8416, 0.5937, 0.8702], ["O", 0.376, 0.1508, 0.9609], ["O", 0.1474, 0.1786, 0.7974], ["O", 0.7271, 0.0426, 0.7885], ["O", 0.8147, 0.4468, 0.9007], ["Hf", 0.1524, 0.8376, 0.8589], ["Hf", 0.3171, 0.9227, 0.6687], ["O", 0.881, 0.9024, 0.7656], ["Hf", 0.8091, 0.3231, 0.9374], ["O", 0.8496, 0.5068, 0.7039], ["Hf", 0.5038, 0.3095, 0.9376], ["La", 0.8868, 0.7087, 0.7955], ["O", 0.6487, 0.5897, 0.883], ["O", 0.5323, 0.6332, 0.764], ["O", 0.7131, 0.2426, 0.8181], ["La", 0.9353, 0.1918, 0.8119], ["La", 0.7486, 0.7122, 0.9311], ["O", 0.6825, 0.3725, 0.9626], ["Hf", 0.9679, 0.9601, 0.7258], ["Hf", 0.7587, 0.0138, 0.9326], ["N", 0.4994, 0.4889, 0.9552], ["La", 0.3286, 0.2565, 0.6853], ["O", 0.1881, 0.0391, 0.853], ["Hf", 0.68, 0.8523, 0.7758], ["Hf", 0.6188, 0.3499, 0.8048], ["O", 0.826, 0.1568, 0.6521], ["Hf", 0.3265, 0.4967, 0.9414], ["La", 0.1942, 0.3288, 0.7567], ["O", 0.32, 0.7467, 0.6475], ["O", 0.9799, 0.4713, 0.9585], ["O", 0.3252, 0.6589, 0.9584], ["O", 0.8936, 0.6873, 0.9618], ["O", 0.8538, 0.048, 0.8547], ["O", 0.3759, 0.4577, 0.7234], ["O", 0.1638, 0.3322, 0.6545], ["O", 0.2342, 0.7707, 0.8279], ["N", 0.6728, 0.8396, 0.9576], ["Hf", 0.4791, 0.5636, 0.8075], ["O", 0.6608, 0.6273, 0.7138], ["O", 0.4393, 0.1521, 0.8145], ["La", 0.4228, 0.9632, 0.9298], ["O", 0.4835, 0.8262, 0.7939], ["O", 0.4686, 0.6807, 0.6862], ["O", 0.3075, 0.508, 0.8986], ["O", 0.0529, 0.6268, 0.8727], ["La", 0.0632, 0.681, 0.9285], ["La", 0.1934, 0.5384, 0.6779], ["N", 0.6779, 0.7301, 0.8112], ["O", 0.7242, 0.4875, 0.7694], ["O", 0.4467, 0.384, 0.7809], ["O", 0.9987, 0.3356, 0.7702], ["O", 0.2586, 0.8637, 0.8966], ["O", 0.2752, 0.5451, 0.7998], ["O", 0.4222, 0.9063, 0.7071], ["O", 0.5143, 0.0243, 0.6503], ["O", 0.2756, 0.6672, 0.7427], ["O", 0.7692, 0.5016, 0.8299], ["Hf", 0.6252, 0.6379, 0.6713], ["O", 0.8145, 0.6633, 0.6526], ["La", 0.6413, 0.8444, 0.8564], ["La", 0.7267, 0.2002, 0.8701], ["Hf", 0.5469, 0.0437, 0.8019], ["O", 0.8722, 0.2165, 0.9092], ["O", 0.1678, 0.7236, 0.6947], ["O", 0.6085, 0.9517, 0.9026], ["O", 0.2193, 0.85, 0.9604], ["Hf", 0.9917, 0.1703, 0.6789], ["Hf", 0.4396, 0.4576, 0.8741], ["O", 0.3339, 0.1112, 0.6507], ["O", 0.9856, 0.3272, 0.8535], ["O", 0.4884, 0.4008, 0.8339]]}, "definitions": "The barrier for holes is the channel's valence edge less the insulator's, and that for electrons is the insulator's conduction edge less the channel's. By our own rule, the glass's valence edge passes over one filled level for every 20 anions, which in oxides usually puts it 0.2 to 0.7 eV under the highest, and with nitrogen can put it further. Its conduction edge passes over up to as many empty levels that are spread over fewer than ten atoms.", "run_times": ["r²SCAN and HSE06 on the channel's crystal (4 atoms): 11 s on 16 vCPUs (Intel Xeon).", "melt, quench and vibrations of the glass with PET-MAD, 6 runs (95 atoms): 2,082 to 2,188 s each on 4 vCPUs (AMD EPYC).", "r²SCAN relaxation of the glass in the DFT code, 6 runs (95 atoms): 188 to 1,425 s each on 16 vCPUs (AMD EPYC, Intel Xeon).", "levels of the glass in the DFT code, once with HSE06 and twice with dielectric-dependent PBE0, 6 runs (95 atoms): 432 to 1,003 s each on 16 vCPUs (AMD EPYC, Intel Xeon).", "melt and quench of the insulator on the channel with PET-MAD, 10 runs (277 atoms): 626 to 1,708 s each on 16 vCPUs (AMD EPYC, Intel Xeon).", "r²SCAN relaxation of the stack in the DFT code, 10 runs (367 atoms): 410 to 1,575 s each on 16 vCPUs (AMD EPYC, Intel Xeon)."]}